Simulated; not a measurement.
{"formula": "Sr2CaUN4", "space_group": "P2/m", "property": "effective masses", "method": {"name": "r²SCAN without spin–orbit coupling or phonons, as the bare bands' conductivity masses, averaged over each edge's carriers at 300 K", "program": "The DFT code and BoltzTraP2 26.3.1"}, "notes": ["A carrier's mass is the harmonic mean over directions.", "The distance to the next band is the least at one k-point, among the states within 0.1 eV of the edge.", "In reality an actinide's 5f bands are much changed by spin–orbit coupling and by correlation, which are left out, so the figures for any edge that is made of them are only a rough guide.", "Coordinates of k are in the reciprocal axes of the conventional cell.", "The remaining notes are on the crystal's structure and ground state.", "In our tests against measurement, r²SCAN bound U₂N₃ too strongly, by 0.12 to 0.15 eV per atom, though it had UN's formation energy right.", "The gap in r²SCAN is typically 20 to 30% too narrow, by our tests.", "With spin–orbit coupling a gap in r²SCAN is usually too narrow, so it needn't be nearer the real one than the gap without."], "caution": "Some of these results are doubtful; see the notes after them.", "structure": {"cell": {"a": 6.061, "b": 3.627, "c": 6.25, "beta": 108.7}, "sites": [["Sr", "1a", 0, 0, 0], ["Sr", "1e", 0.5, 0.5, 0], ["Ca", "1f", 0, 0.5, 0.5], ["U", "1g", 0.5, 0, 0.5], ["N", "2m", 0.288, 0, 0.699], ["N", "2n", 0.2802, 0.5, 0.29]], "relaxed_in": "r²SCAN", "starting_structure": "a calculated one from the Alexandria database"}, "values": {"electron_mass_mₑ": 4.5, "electron_masses_by_direction_mₑ": {"along b": 2.1, "at 4° from c": 6.5, "at 4° from the normal to the bc plane": 32}, "electron_density_of_states_mass_mₑ": 7.8, "effective_density_of_conduction_states_at_300_K_per_cm3": 5.5e+20, "conduction_bottom_at": "zone-boundary point k = (0, 0, 0.5)", "distance_to_the_next_conduction_band_eV": 0.09, "hole_mass_mₑ": 1.2, "hole_masses_by_direction_mₑ": {"along [10−1]": 0.75, "along b": 1.4, "at 3° from [101]": 2.1}, "hole_density_of_states_mass_mₑ": 1.3, "effective_density_of_valence_states_at_300_K_per_cm3": 3.6e+19, "valence_top_at": "zone-boundary point k = (0.5, 0, −0.5)", "distance_to_the_next_valence_band_eV": 0.3}, "ground_state": {"method": "r²SCAN", "program": "dft", "energy_above_hull_meV_per_atom": 24, "magnetic_order": "none"}, "notes_on_the_results": {"notes": ["The conduction band comes within 0.02 eV of its bottom at the zone-boundary point k = (0.5, 0, −0.5) too.", "HSE06 puts the conduction bottom at Γ, so the electrons' masses may differ from these."], "on_the_method": {"known_error": "We have no test on bands as narrow as its electrons', whose masses depend strongly on the functional, and whose real carriers often hop as small polarons."}}, "run_times": {"this_property": ["r²SCAN single point with band energies (8 atoms, 80 k-points, bands at 113 k-points): 15 s on 4 vCPUs (Intel Xeon).", "r²SCAN single point with band energies, 4 runs (8 atoms, 80 k-points): from 9 s (bands at 259 k-points) to 24 s (bands at 320 k-points) on 16 vCPUs (Intel Xeon), summing to 56 s.", "BoltzTraP2, band interpolation and Boltzmann transport (8 atoms, 6 bands, 627 irreducible k-points): 11 s on 4 vCPUs (AMD EPYC).", "Together these used 17 vCPU-minutes."]}}